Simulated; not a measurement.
{"kind": "the pinning of a ferroelectric domain wall by a point defect", "material": "HfO₂", "phase": "the polar orthorhombic phase (Pca2₁), with its long axis a, its polar and spacer layers of oxygen stacked along b, and its polar axis c. Its non-polar parent is taken as the cubic fluorite", "condition": "on its own relaxed lattice", "wall": "180° wall on (100), with the tetragonal pattern kept and the polar layers in register", "domains": "B is A under the operation (−a,b,−c) about a cation's site of the cubic fluorite. The tetragonal pattern is the oxygen columns' alternating shift along a.", "route": "As the wall moves, each oxygen stays within its own tetrahedron of cations.", "defect": "La in place of Hf paired with a vacancy of O, with a charge of +1", "site": "at (0, 0, 0) and (0.25, −0.25, 0.25) of the non-polar parent's cell. The oxygen's site has 3 cation neighbours in A and 3 in B", "method": "Plane-wave PAW DFT at 0 K, with no applied field and no zero-point energy, in our DFT code, whose builds are named with the runs below. The main method is r²SCAN+rVV10, on whose forces the structures were relaxed. The periodic cell has 192 sites and two walls, and is 42 Å long. Its vectors are held at the clean cell's, midway through a step. The defect repeats every 7.1 Å along the wall, one to 51 Å², and every energy is for that area. A uniform background balances its charge, with no correction. Its images make a charged sheet, whose field can attract a wall that is more polarisable than a domain. One wall was put at 6 places, 2.6 Å apart. At each, the defect began on its own site, wherever the switching had carried that, and its diffusion wasn't searched. Deep in a domain the defect lies 12.4 Å or more from either wall. Each time DFT relaxed it, the learned potential PET-MAD then relaxed 11 shaken copies, and DFT tried the lowest other forms that it found, and those from the wall's other places, if any. PET-MAD also relaxed up to 26 starts each time with one nearby oxygen moved by about 1 Å. DFT tried up to three low forms from those, and any like forms from the other places, short of a hop, which lowered none of the structures. Switching carries one part of the defect along, and a wall that leaves it behind wasn't calculated. A wall's stated distance leaves out any slide or lean of under a fifth of a step. At its lowest place, the host's moves and any empty site count from a clean cell whose wall lies only about there, which can shift them by 0.1 Å or more. A climbing elastic band joins each place to the next. It began on the clean wall's path, and on another too where PET-MAD found a lower one from other orders of the moving rows. The values in r²SCAN, PBEsol, LDA and HSE06 are single points on the main method's structures, stretched to each one's own lattice, which tend to agree better than separate relaxations would. Our DFT code's energies are on a shifted 2×2×1 k-mesh, at a cutoff of 540 eV (510 in HSE06). Its search for lower electronic states was on for each of those points, which were closed shells, without spin.", "numerical_checks": "For 55 cases in AlN, GaN and ZnO, a cell of 1.5 or 2 times the area, with longer columns, changed 54 bindings by 0.012 eV on average (7% of their mean size, and 0.15 eV at most, though some under 0.04 eV rose by half or more), and one by 0.22 eV, or 46% (GaN's N vacancy with a charge of +3, which took another form in the wider cell). But the barrier through the defect, less the clean wall's, fell in 46 of the 47 that have one, on average by about 100% of its mean size, and in nine enough to change its sign. For three defects in PbTiO₃, at 2.25 times the area, those two changes were 27% and 87%. For six at HfO₂'s Pbca wall, at twice the area, they were 7% and 104%, and for a charged vacancy the second changed sign. At another of HfO₂'s (010) walls three bindings fell by 8 to 38%, most for a charged vacancy that had held the wall partway through a step. So barriers, and such bindings, hold only for the cell that is named. Other walls of fluorites, and the niobates, hadn't been compared so. In 16 cases VASP's bindings on the same structures differed by 4% on average. Three times as many shaken copies changed none of 15 defects in AlN, HfO₂ and PbTiO₃ by over 1 meV, but shakes can miss a lower form altogether. Only fluorites can have had such starts, and the method says if they did. ", "lab_check": "No measured wall energy, barrier or binding energy was found for HfO₂ or ZrO₂, so these values are unchecked. Of the first twelve 180° walls calculated in Hf₀.₅Zr₀.₅O₂, the main method's lowest is the one that is locally Pbca, which is the one that has been imaged (PMC8814215). That is a weak test, since earlier calculations agree. A preprint's line scans find more La at two of HfO₂'s walls than in the domains (arXiv:2603.15041), and our mark, set beforehand, was that La paired with a vacancy binds by over 0.05 eV at more than half of the walls. It does so at four of the six that were calculated, one of them by only 0.07 eV, and the other two give no binding, since the vacancy hops. That too is weak, as it tests only a sign, and our rule for telling a hop was settled after those runs.", "doubts": ["A free wall's step shifts one domain by 0.7 Å against the other. The fixed cell hinders that, which favours places midway through a step.", "Some of these results are doubtful; see the notes after them."], "frame": "The wall lies in the xy plane, with the domain A above it and B below, and a step moves it upwards, so that B grows. From the non-polar parent, A's cations are shifted against its anions towards +x, and B's towards −x, and at a 90° wall both towards +z as well. A row is a line of atoms along x.", "energy_deep_in_B_less_that_deep_in_A_eV": {"r²SCAN+rVV10": 0.552, "r²SCAN": 0.479, "PBEsol": 0.464, "LDA": 0.547, "HSE06": 0.425}, "clean_wall's_barrier_eV": {"r²SCAN+rVV10": 0.308, "r²SCAN": 0.321, "PBEsol": 0.321, "LDA": 0.316, "HSE06": 0.337}, "as_the_wall_passes": {"states": ["defect deep in A", "wall 7.2 Å below the pair's middle", "top of band 1", "wall 4.6 Å below the pair's middle", "top of band 2", "wall 0.3 Å below the pair's middle, after a hop", "top of band 3", "wall 0.7 Å above the pair's middle", "top of band 4", "wall 2.0 Å above the pair's middle", "top of band 5", "wall 2.9 Å above the pair's middle, in a changed form", "defect deep in B"], "energies_eV": {"r²SCAN+rVV10": [0.0, -0.017, 0.294, -0.105, -0.022, -1.302, 0.084, 0.059, 0.063, -0.276, 0.107, -0.009, 0.552], "r²SCAN": [0.0, -0.018, 0.308, -0.091, 0.003, -1.189, 0.118, 0.095, 0.105, -0.249, 0.134, 0.026, 0.479], "PBEsol": [0.0, -0.019, 0.306, -0.095, 0.0, -1.13, 0.098, 0.078, 0.089, -0.207, 0.174, 0.048, 0.464], "LDA": [0.0, -0.02, 0.295, -0.116, -0.049, -1.237, 0.066, 0.059, 0.068, -0.197, 0.152, 0.02, 0.547], "HSE06": [0.0, -0.018, 0.325, -0.074, -0.015, -1.118, 0.101, 0.093, 0.11, -0.23, 0.147, 0.051, 0.425]}}, "in_r²SCAN+rVV10": {"clean_wall_energy_mJ_per_m2": 276, "single_domain": {"lattice_Å": {"a": 5.231, "b": 5.018, "c": 5.043}, "change_of_polarisation_as_the_wall_passes_by_Berry_phases_µC_per_cm2": 108.0}, "deep_in_A": {"La in place of Hf": {"distances_to_the_nearest_counter_ions_Å": [2.18, 2.22, 2.41, 2.41, 2.43, 2.44, 2.95, 3.13], "Bader_charge": 2.11}, "a vacancy of O": {"distances_of_the_nearest_counter_ions_from_the_empty_site_Å": [2.24, 2.26, 2.32, 3.28]}, "from_the_first_part_to_the_second_Å": [0.75, -0.9, 1.91], "furthest_move_of_a_host_atom": "O, by 0.36 Å"}, "deep_in_B": {"La in place of Hf": {"distances_to_the_nearest_counter_ions_Å": [2.22, 2.32, 2.36, 2.37, 2.38, 2.44, 2.45, 3.21], "Bader_charge": 2.13}, "a vacancy of O": {"distances_of_the_nearest_counter_ions_from_the_empty_site_Å": [2.27, 2.35, 2.39, 3.2]}, "from_the_first_part_to_the_second_Å": [1.84, -1.61, 2.07], "furthest_move_of_a_host_atom": "O, by 0.38 Å"}, "at_the_lowest_of_the_wall's_places": {"note": "The defect has left its named site here."}}, "from_the_last_filled_level_to_the_first_empty_one_on_the_k-mesh_deep_in_A_deep_in_B_and_at_the_lowest_place_eV": {"about": "The charged sheet bends the bands across this cell, which can narrow these by 1 eV or more, and in a squat cell its images can widen them. So they're neither the crystal's gap nor a lone defect's level.", "r²SCAN+rVV10": [2.77, 2.74, 3.7], "HSE06": [3.8, 3.75, 4.73], "with_the_walls_and_no_defect": {"r²SCAN+rVV10": 4.85, "HSE06": 6.02}}, "structure_in_r²SCAN+rVV10": {"about": "The atoms within 3.9 Å of the first-named part of the defect at the lowest of the wall's places, in Å from it. It has hopped there, and a vacancy's centre is still its old site.", "atoms": ["La 0.000 0.000 0.000", "O -0.786 -0.887 -1.988", "O -1.359 -1.445 1.208", "O 1.271 1.421 1.449", "O 1.298 1.485 -1.443", "O -1.419 1.405 1.469", "O -1.333 1.669 -1.280", "O 1.223 -1.331 1.735", "O 2.432 -0.730 -0.485", "O -3.170 -0.784 -0.636", "Hf 2.441 2.423 0.107", "Hf 2.405 -2.623 0.088", "Hf -2.638 2.394 0.088", "Hf 2.598 0.127 -2.445", "Hf -2.567 0.131 -2.482", "Hf 2.408 0.041 2.686", "Hf -2.680 0.009 2.504", "Hf -2.602 -2.595 0.107", "Hf -0.032 2.370 2.874", "Hf -0.010 2.443 -2.816", "Hf -0.190 -2.590 2.705", "Hf -0.054 -2.535 -2.839", "O -1.238 -3.435 -1.151"]}, "notes_on_the_results": {"doubts": ["In 1 of the 13 states, which are marked below, an atom has entered the vacancy's cage of counter-ions or gone over halfway to its site, or lies over 1.8 Å off the clean wall's path. Their energies include that hop, so no binding, barrier or difference between the domains is given that would rest on them.", "In 1 of the 8 relaxed structures, which are marked below, a host atom lies over 1 Å from its place in the clean cell, so the defect has changed its form there. Any value that rests on them includes that change, which in so narrow a cell can take in a whole layer of oxygen. Such a layer can be half reversed, so the wall's stated distances are then only nominal, a lower form at one place may have been refused as another's, and one step's barrier isn't like for like with other defects'.", "Deep in A the search also found a form that is 0.30 eV lower in r²SCAN+rVV10. It isn't counted, since an atom had hopped or too much of the host had moved, so the form that is counted is only metastable.", "At 3 of its places the flat wall was no minimum, and all or part of it moved with no barrier.", "The clean barrier in this cell is 12% below that of the same wall in its narrowest cell, for equal areas.", "Band 5 passes a form that lies at least 467 meV below both its ends (55% of its height), which the values leave out.", "Band 2 has a well on its way. Between its images the highest climbs, upwards and downwards, are 0.46 and 1.28 eV in r²SCAN+rVV10, while the other values count only its top and its ends.", "Band 5 has a well on its way. Between its images the highest climbs, upwards and downwards, are 0.85 and 0.55 eV in r²SCAN+rVV10, while the other values count only its top and its ends."]}, "run_times": ["r²SCAN+rVV10 relaxation of the unit cell in our DFT code, with starts or steps proposed by the learned potential PET-MAD, and its Berry phases (12 atoms): 73 s on 8 vCPUs (AMD EPYC).", "r²SCAN+rVV10 relaxations and elastic bands of a clean wall in our DFT code, with starts or steps proposed by the learned potential PET-MAD (96 atoms): 3,454 s on 8 vCPUs (AMD EPYC).", "r²SCAN+rVV10 single points in our DFT code, with a search for lower electronic states (96 atoms): 697 s on 8 vCPUs (AMD EPYC).", "r²SCAN+rVV10 relaxations and elastic bands of the clean wall in the defect's cell, in our DFT code, with starts or steps proposed by the learned potential PET-MAD (192 atoms): 2,606 s on 32 vCPUs (AMD EPYC).", "r²SCAN+rVV10 relaxations of the defect with the wall at one place, in our DFT code, with starts or steps proposed by the learned potential PET-MAD, 8 runs (191 atoms): 422 to 706 s each on 16 vCPUs (AMD EPYC).", "r²SCAN+rVV10 relaxations in our DFT code, where the defect's forms at the wall's places differed, from each other's, 2 runs (191 atoms): 1,326 to 2,226 s each on 16 vCPUs (AMD EPYC, Intel Xeon).", "a search by the learned potential PET-MAD for forms of the defect with one anion moved far, and r²SCAN+rVV10 relaxations in our DFT code of any low ones, 8 runs (191 atoms): 291 to 1,459 s each on 16 vCPUs (AMD EPYC, Intel Xeon).", "r²SCAN+rVV10 elastic bands of one step of the wall, in our DFT code, with starts or steps proposed by the learned potential PET-MAD, 5 runs (191 atoms): 2,568 to 9,923 s each on 16 vCPUs (AMD EPYC, Intel Xeon).", "r²SCAN+rVV10 single points in our DFT code, with a search for lower electronic states, 2 runs (191 to 192 atoms): 1,169 to 3,016 s each on 16 vCPUs (AMD EPYC).", "r²SCAN relaxation of the unit cell in our DFT code, with starts or steps proposed by the learned potential PET-MAD, and its Berry phases (12 atoms): 61 s on 8 vCPUs (AMD EPYC).", "r²SCAN single points in our DFT code, with a search for lower electronic states, 2 runs (191 to 192 atoms): 1,146 to 5,204 s each on 16 vCPUs (AMD EPYC, Intel Xeon).", "PBEsol relaxation of the unit cell in our DFT code, with starts or steps proposed by the learned potential PET-MAD, and its Berry phases (12 atoms): 63 s on 8 vCPUs (AMD EPYC).", "PBEsol single points in our DFT code, with a search for lower electronic states, 2 runs (191 to 192 atoms): 296 to 798 s each on 16 vCPUs (AMD EPYC).", "LDA relaxation of the unit cell in our DFT code, with starts or steps proposed by the learned potential PET-MAD, and its Berry phases (12 atoms): 55 s on 8 vCPUs (AMD EPYC).", "LDA single points in our DFT code, with a search for lower electronic states, 2 runs (191 to 192 atoms): 282 to 915 s each on 16 vCPUs (AMD EPYC, Intel Xeon).", "HSE06 relaxation of the unit cell in our DFT code, with starts or steps proposed by the learned potential PET-MAD (12 atoms): 63 s on 8 vCPUs (AMD EPYC).", "HSE06 single points in our DFT code, with a search for lower electronic states (192 atoms): 195 s on one H100.", "HSE06 single points in our DFT code, with a search for lower electronic states (191 atoms): 17,386 s on 32 vCPUs (Intel Xeon)."]}